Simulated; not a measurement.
{"title": "Selective deposition: the packing of a layer of CF₃COOH [trifluoroacetic acid] on bare TiN(100)", "series": [{"series": "Selective deposition: a layer of CF₃COOH [trifluoroacetic acid] on each surface", "what_changes": "the surface"}, {"series": "Selective deposition: a layer of each inhibitor on bare TiN(100)", "what_changes": "the inhibitor"}], "layer": "a layer of C₂O₂F₃ from CF₃COOH, held by O–Ti bonds", "equation": "CF₃COOH → C₂O₂F₃* + ½ H₂", "notation": "A star marks what is bound to the surface.", "method": {"slab": "The slab was cut from the bulk crystal, with 4 atomic layers. The lowest 2 are held at the bulk's places. Its pattern was then repeated in a wider cell. For this record DFT relaxed all but the 80 held atoms of the slab's 160 (Ti₈₀N₈₀), in a periodic cell of 13.36 by 13.36 Å at 90° (1.78 nm²) that is 25 Å high.", "dft": "Plane-wave PAW DFT, with a cutoff of 570 eV (around which the plane waves fade out), a 2×2 mesh of k-points shifted from Γ by 0.5 and 0.5 of a step, Gaussian smearing of 0.2 eV and a dipole correction. Each gas is one molecule in a box, at the same cutoff. Structures were converged on r²SCAN+rVV10's own forces, nearly always to 0.04 eV/Å, and to 0.1 unless a doubt says otherwise, by our optimiser, in which a learned potential only chooses the next point. Each energy is then a single point with a search for lower electronic states, magnetic ones included. The values in optB88-vdW, rev-vdW-DF2 and RPBE are such single points on r²SCAN+rVV10's structures, and not those methods' own minima or saddles. RPBE has no dispersion term, so can put a state that dispersion binds, as it does a large adsorbed molecule, far too high.", "form": "Its form is the product of a first reaction on the clean face: scission of its O–H bond at the face's N. Our rule on r²SCAN+rVV10's rates picked it as the likeliest to last, of the forms that were calculated. The hydrogen that it leaves on the face is taken to go as H₂, with no barrier calculated. The fragment may well go on to lose more, which this layer leaves out.", "search": "Molecules were added one at a time, from 1077 starts in all, which the potential PET-MAD (PET-MAD-S 1.6, learned from r²SCAN without spin), with D3(BJ) added, relaxed and ranked. The molecules could change their sites, and evenly spaced starts were tried too. The best were also annealed from 450 K with a second learned potential. At each listed coverage DFT took a few steps from the best few of each search, and relaxed the lowest. A lower packing may exist."}, "known_errors": ["This method's transition states missed our check against measurements: r²SCAN+rVV10 put 18 of 19, mostly of small molecules on silicon and metals, lower against the gas than experiments do, and was off by 0.38 eV on average (76% of their mean size, or 3.7 decades in a rate at 250 °C), and rev-vdW-DF2 by 0.30 eV (59%). A second check judged r²SCAN+rVV10's mean errors by pass marks that we fixed beforehand. Its measurements are mostly of small molecules, and its desorptions mostly of weakly bound ones, near 200 K. The 55 free-energy barriers to desorption from metals were 22% off, mostly too high, which passes, but is no better than guessing one value for all (rev-vdW-DF2 was 30% off, mostly too low, and misses). Without Au and Ag r²SCAN+rVV10's error is 32%, which would miss. The 31 on bare oxides and graphite were 18% off, which passes (rev-vdW-DF2 was 29% off, and misses). The 20 prefactors of desorption were 1.5 decades off, mostly too high, which only just passes, but is no better than guessing one value for all. The 16 free-energy barriers to a first reaction on metals were 26% off, mostly too low, which misses (rev-vdW-DF2 was 26% off, mostly too low, and misses). The 14 free-energy barriers to a layer's decomposition on metals were 51% off, mostly too high, which misses, and is no better than guessing one value for all (rev-vdW-DF2 was 50% off, and misses). The worst was four times too high, in a perfect layer that left its fragments no free site, and 3 more layers gave no value. The 10 chances that a precursor reacts at a collision were 4.2 decades off, too high in 8, which misses, and is no better than guessing one value for all (rev-vdW-DF2 was 4.0 decades off, too high in 8, and misses). About half of those references are our estimates from the dose that saturates a face, whereas the calculation is for its best site. The 12 chances that H₂ or CH₄ reacts at a collision with a metal were 1.6 decades off, too high in 12, which passes (rev-vdW-DF2 was 1.0 decades off, too high in 10, and passes). The 43 full layers' densities were 27% off, which misses. On metals the outcome was right for 42 of 43 molecules that react on heating, and 18 of 27 that leave whole, which misses. Another 5 of its slowest cases hadn't ended. No rate was checked for a precursor of Mo, Ru or Hf, on a native oxide, or for any precursor on a layer.", "Of 30 random early layers that were searched again, twice as hard and from another seed, 28 (nine on conductors) were compared in r²SCAN+rVV10, as the other two had since been given another form. The full layer's count changed in 10 (36%), by one molecule in seven and by two in three, so its density is rough. At the same coverage the mean energy of adding moved by 0.05 eV on average (4% of its mean size), either way. The first molecule's moved by over 0.1 eV in five, and by 0.69 eV (32%) at most.", "Every molecule takes one form, that of the first on the clean face, and counts only if it lies about as close to the face as that. Later reactions, such as further bonds to the face or cross-links, are left out, as are the barriers to adding each molecule. The cell holds a whole number of molecules, so the density comes in steps of 0.56 per nm². A real layer has disorder and gaps that so small a cell can't show.", "Energies are electronic ones, extrapolated to no smearing, with no zero-point, thermal or entropy terms and no spin–orbit coupling. They hold for this slab and coverage, and the slab's size wasn't varied for this case.", "These are calculated steps on ideal slabs, and no forecast of whether or where a film grows, even where the methods agree. A rule that we built on such steps called 22 of 50 published cases of selective deposition rightly (44%), where always saying “no selectivity” gets 25."], "coverages": {"about": "An energy of adding is the equation's, for each molecule that was added since the row before, and is negative where that is favourable. Heights are those of each molecule's top atom above the clean face's four highest heavy atoms. The hidden share and the widest opening (a circle's diameter) are of the molecules' van der Waals spheres, seen from straight above. The spacing is the mean distance to the nearest molecule's foot. Charges are Bader's, for each molecule's largest fragment. All but the energies are r²SCAN+rVV10's.", "in_order": [{"molecules": 0, "per_nm2": 0.0, "dipole_e_Å": -0.26, "work_function_eV": 2.81}, {"molecules": 1, "per_nm2": 0.6, "energy_of_adding_eV": {"r²SCAN+rVV10": -2.78, "rev-vdW-DF2": -2.46, "optB88-vdW": -2.65, "RPBE": -1.79}, "bonds_to_the_face": {"O–Ti": {"for_each_molecule": 2.0, "mean_Å": 2.12}}, "heights_Å": [4.7], "spacing_Å": 13.4, "hidden_share": 0.1, "widest_opening_Å": 13.7, "charge_e": -0.81, "dipole_e_Å": -0.88, "work_function_eV": 3.44}, {"molecules": 2, "per_nm2": 1.1, "bonds_to_the_face": {"O–Ti": {"for_each_molecule": 2.0, "mean_Å": 2.11}}, "heights_Å": [4.6, 4.7], "spacing_Å": 4.2, "hidden_share": 0.21, "widest_opening_Å": 10.3, "charge_e": -0.79, "dipole_e_Å": -1.38, "work_function_eV": 3.93}, {"molecules": 3, "per_nm2": 1.7, "bonds_to_the_face": {"O–Ti": {"for_each_molecule": 2.0, "mean_Å": 2.1}}, "heights_Å": [4.6, 4.6, 4.7], "spacing_Å": 4.9, "hidden_share": 0.31, "widest_opening_Å": 8.5, "charge_e": -0.78, "dipole_e_Å": -1.81, "work_function_eV": 4.35}, {"molecules": 4, "per_nm2": 2.2, "bonds_to_the_face": {"O–Ti": {"for_each_molecule": 2.0, "mean_Å": 2.09}}, "heights_Å": [4.6, 4.6, 4.6, 4.6], "spacing_Å": 4.2, "hidden_share": 0.42, "widest_opening_Å": 5.4, "charge_e": -0.76, "dipole_e_Å": -2.15, "work_function_eV": 4.69}, {"molecules": 6, "per_nm2": 3.4, "bonds_to_the_face": {"O–Ti": {"for_each_molecule": 2.0, "mean_Å": 2.07}}, "heights_Å": [4.6, 4.6, 4.6, 4.6, 4.7, 4.7], "spacing_Å": 4.2, "hidden_share": 0.62, "widest_opening_Å": 4.8, "charge_e": -0.73, "dipole_e_Å": -2.63, "work_function_eV": 5.17}, {"molecules": 7, "per_nm2": 3.9, "bonds_to_the_face": {"O–Ti": {"for_each_molecule": 2.0, "mean_Å": 2.08}, "F–Ti": {"for_each_molecule": 0.3, "mean_Å": 2.51}}, "heights_Å": [4.1, 4.6, 4.6, 4.6, 4.7, 4.7, 4.7], "spacing_Å": 4.3, "hidden_share": 0.73, "widest_opening_Å": 4.5, "charge_e": -0.73, "dipole_e_Å": -2.7, "work_function_eV": 5.23}, {"molecules": 8, "per_nm2": 4.5, "bonds_to_the_face": {"O–Ti": {"for_each_molecule": 2.0, "mean_Å": 2.07}, "F–Ti": {"for_each_molecule": 0.2, "mean_Å": 2.49}}, "heights_Å": [4.1, 4.6, 4.6, 4.6, 4.6, 4.6, 4.7, 4.7], "spacing_Å": 4.3, "hidden_share": 0.83, "widest_opening_Å": 2.9, "charge_e": -0.72, "dipole_e_Å": -2.88, "work_function_eV": 5.41}, {"molecules": 9, "per_nm2": 5.0, "bonds_to_the_face": {"O–Ti": {"for_each_molecule": 2.0, "mean_Å": 2.06}, "F–Ti": {"for_each_molecule": 0.2, "mean_Å": 2.48}}, "heights_Å": [4.1, 4.6, 4.6, 4.6, 4.6, 4.6, 4.7, 4.7, 4.7], "spacing_Å": 4.3, "hidden_share": 0.92, "widest_opening_Å": 1.3, "charge_e": -0.71, "dipole_e_Å": -3.02, "work_function_eV": 5.55}, {"molecules": 10, "per_nm2": 5.6, "is": "the full layer", "bonds_to_the_face": {"O–Ti": {"for_each_molecule": 2.0, "mean_Å": 2.05}}, "heights_Å": [4.6, 4.6, 4.7, 4.7, 4.7, 4.7, 4.7, 4.7, 4.8, 4.8], "spacing_Å": 4.2, "hidden_share": 0.94, "widest_opening_Å": 0.9, "charge_e": -0.69, "dipole_e_Å": -3.2, "work_function_eV": 5.72}, {"molecules": 11, "per_nm2": 6.2, "is": "one more than the full layer", "bonds_to_the_face": {"O–Ti": {"for_each_molecule": 1.8, "mean_Å": 2.03}}, "heights_Å": [4.6, 4.7, 4.7, 4.7, 4.7, 4.7, 4.8, 4.8, 4.8, 5.3, 5.4], "spacing_Å": 3.6, "hidden_share": 0.98, "widest_opening_Å": 0.7, "charge_e": -0.67, "dipole_e_Å": -3.4, "work_function_eV": 5.93}]}, "full_layer": {"criterion": "By our own criterion the layer is full once further molecules would each gain over 2.0 eV less than the first, on average. That is, roughly and within bounds of our own, how much more weakly a molecule could bind and still be taken up and stay at 200 °C.", "molecules": 10, "per_nm2": 5.6, "count_by_each_method_among_the_listed_coverages": {"r²SCAN+rVV10": 10, "rev-vdW-DF2": 10, "optB88-vdW": 10, "RPBE": 10}}, "values": [{"quantity": "the energy of adding the first molecule", "eV": {"r²SCAN+rVV10": -2.78, "rev-vdW-DF2": -2.46, "optB88-vdW": -2.65, "RPBE": -1.79}, "agreement": "The slab's 3 methods with dispersion agree on the sign, and span 0.32 eV, or 12% of r²SCAN+rVV10's value. RPBE, without dispersion, has the same sign as r²SCAN+rVV10."}, {"quantity": "the mean energy of adding a molecule, up to the full layer", "eV": {"r²SCAN+rVV10": -2.62, "rev-vdW-DF2": -2.24, "optB88-vdW": -2.51, "RPBE": -1.14}, "agreement": "The slab's 3 methods with dispersion agree on the sign, and span 0.38 eV, or 15% of r²SCAN+rVV10's value. RPBE, without dispersion, has the same sign as r²SCAN+rVV10."}], "notes": ["On a 3×3 mesh of k-points, r²SCAN+rVV10 moves the first molecule's energy by -0.06 eV (2%).", "On a 3×3 mesh of k-points, r²SCAN+rVV10 moves the full layer's mean energy by -0.02 eV (1%)."], "structure": {"about": "The full layer as r²SCAN+rVV10 relaxed it, in Å, without the hydrogens on carbon. The vacuum lies along +z.", "cell_in_the_plane": [[13.36, 0.0], [0.0, 13.36]], "molecules": ["O 10.83 11.78 14.34; C 11.40 10.82 14.93; O 11.84 9.77 14.42; C 11.64 11.04 16.45; F 11.23 10.00 17.16; F 12.95 11.21 16.64; F 11.02 12.13 16.88", "O 13.23 0.29 14.37; C 12.79 1.33 14.94; O 12.22 2.31 14.41; C 13.08 1.43 16.46; F 12.04 1.90 17.13; F 13.43 0.27 16.98; F 14.12 2.28 16.60", "O 6.48 7.03 14.40; C 5.97 8.04 14.93; O 5.48 9.05 14.36; C 5.99 8.11 16.48; F 7.13 8.71 16.85; F 4.96 8.83 16.93; F 5.95 6.90 17.02", "O 3.89 -1.05 14.36; C 3.43 -0.03 14.95; O 2.87 0.96 14.42; C 3.66 -0.02 16.48; F 3.76 -1.25 16.95; F 4.83 0.62 16.69; F 2.70 0.61 17.13", "O 0.13 6.38 14.37; C 0.58 5.36 14.94; O 1.14 4.37 14.41; C 0.31 5.25 16.46; F -0.72 4.41 16.63; F 1.37 4.79 17.12; F -0.02 6.43 16.98", "O 2.53 -5.10 14.34; C 1.97 -4.14 14.93; O 1.52 -3.08 14.42; C 1.75 -4.34 16.45; F 2.38 -5.43 16.88; F 2.16 -3.29 17.15; F 0.44 -4.51 16.66", "O 4.14 5.05 14.36; C 4.59 4.03 14.94; O 5.14 3.04 14.41; C 4.37 3.97 16.47; F 3.99 5.15 16.95; F 3.40 3.08 16.70; F 5.47 3.57 17.09", "O 9.48 7.73 14.36; C 9.94 6.72 14.94; O 10.49 5.72 14.42; C 9.73 6.71 16.48; F 9.64 7.95 16.95; F 8.57 6.07 16.72; F 10.70 6.08 17.12", "O 6.88 13.01 14.40; C 7.40 12.00 14.93; O 7.88 10.99 14.36; C 7.40 11.95 16.48; F 8.44 11.24 16.92; F 7.45 13.16 17.01; F 6.28 11.35 16.88", "O 9.22 1.63 14.36; C 8.78 2.65 14.94; O 8.22 3.65 14.41; C 9.03 2.73 16.46; F 10.01 3.61 16.67; F 7.95 3.14 17.11; F 9.41 1.55 16.95"], "atoms_of_the_face_that_they_are_bonded_to": "Ti 0.00 -0.01 12.36; Ti 2.67 1.33 12.39; Ti 12.01 9.37 12.38; Ti 1.35 10.67 12.38; Ti 4.01 12.02 12.36; Ti 6.68 0.00 12.37; Ti 9.35 1.33 12.35; Ti 0.00 6.69 12.36; Ti 2.68 8.01 12.34; Ti 5.34 9.35 12.35; Ti 8.01 10.69 12.35; Ti 10.68 12.03 12.34; Ti 12.02 2.66 12.38; Ti 1.33 4.02 12.38; Ti 4.01 5.35 12.35; Ti 6.68 6.68 12.37; Ti 9.35 8.02 12.36; Ti 5.34 2.68 12.38; Ti 8.02 4.00 12.38; Ti 10.68 5.35 12.39"}, "run_times": ["search for a layer's packing with the learned potential PET-MAD and D3(BJ), 11 runs (167 to 237 atoms): 245 to 1,522 s each on 32 vCPUs (AMD EPYC).", "r²SCAN+rVV10 relaxation, with the learned potential PET-MAD choosing the steps, 3 runs (160 to 223 atoms): 217 to 1,119 s each on 16 vCPUs (AMD EPYC, Intel Xeon).", "r²SCAN+rVV10 single point, with a search for lower electronic states, 12 runs (160 to 237 atoms): 1,010 to 3,927 s each on 16 vCPUs (AMD EPYC, Intel Xeon).", "anneals by molecular dynamics, and relaxations with a learned potential, and not DFT, 10 runs (167 to 237 atoms): 120 to 321 s each on one shared H100.", "r²SCAN+rVV10 start of a relaxation, with the learned potential PET-MAD choosing the steps, 48 runs (167 to 237 atoms): 211 to 2,306 s each on 16 vCPUs (AMD EPYC, Intel Xeon).", "a run of the DFT code that needed more memory (188 atoms): 1,402 s on 16 vCPUs (AMD EPYC).", "r²SCAN+rVV10 single point, with a search for lower electronic states, 4 runs (160 to 230 atoms): 659 to 1,496 s each on 32 vCPUs (AMD EPYC).", "r²SCAN+rVV10 relaxation of a molecule in the DFT code, with the learned potential PET-MAD choosing the steps, 2 runs (2 to 8 atoms): 24 to 36 s each on 8 vCPUs (AMD EPYC, Intel Xeon).", "r²SCAN+rVV10 single point of a molecule in the DFT code, with a search for lower electronic states, 2 runs (2 to 8 atoms): 29 to 43 s each on 8 vCPUs (AMD EPYC, Intel Xeon).", "search for a layer's weakest molecule with the learned potential PET-MAD and D3(BJ) (230 atoms): 145 s on 16 vCPUs (AMD EPYC).", "rev-vdW-DF2 single point, with a search for lower electronic states, 12 runs (160 to 237 atoms): 335 to 1,894 s each on 16 vCPUs (AMD EPYC, Intel Xeon).", "optB88-vdW single point, with a search for lower electronic states, 12 runs (160 to 237 atoms): 549 to 1,812 s each on 16 vCPUs (AMD EPYC, Intel Xeon).", "RPBE single point, with a search for lower electronic states, 12 runs (160 to 237 atoms): 377 to 1,997 s each on 16 vCPUs (AMD EPYC, Intel Xeon).", "rev-vdW-DF2 single point of a molecule in the DFT code, with a search for lower electronic states, 2 runs (2 to 8 atoms): 18 to 44 s each on 8 vCPUs (AMD EPYC, Intel Xeon).", "optB88-vdW single point of a molecule in the DFT code, with a search for lower electronic states, 2 runs (2 to 8 atoms): 18 to 43 s each on 8 vCPUs (AMD EPYC, Intel Xeon).", "RPBE single point of a molecule in the DFT code, with a search for lower electronic states, 2 runs (2 to 8 atoms): 11 to 14 s each on 8 vCPUs (AMD EPYC, Intel Xeon)."]}